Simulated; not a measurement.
{"formula": "MnGa", "space_group": "P4/mmm", "property": "electric field gradients and quadrupole couplings", "method": {"name": "r²SCAN", "program": "dft", "known_error": "In our tests on 74 crystals, none a known magnet or with a U, 83 quadrupole couplings lay typically 10% from the measured ones, but small ones can be far off, and in four salts with nearly degenerate d orbitals Fe's Mössbauer splittings were mostly 1.6 to 3 times too large."}, "notes": ["The gradients are for atoms at rest. Vzz is the tensor's principal value of largest size. A coupling is the size of eQVzz/h, for the isotope's tabulated quadrupole moment Q (Stone, IAEA, INDC(NDS)-0833, 2021).", "The gradients are those of the magnetic state, whose order, uneven filling of the orbitals or slight distortion can give a site a gradient or an asymmetry that the structure's symmetry forbids. Where it makes a site's atoms differ, the largest is given. An NQR line leaves out the hyperfine field of that order, which would split it.", "The remaining notes are on the crystal's structure and ground state.", "r²SCAN can give a metal moments that are too large, or that the real one lacks, and can choose the wrong order.", "r²SCAN's large moments on Mn made several metals' volumes over 5% too large in our tests."], "caution": "Some of these results are doubtful; see the notes after them.", "structure": {"cell": {"a": 2.78, "c": 3.654}, "sites": [["Mn", "1a", 0, 0, 0], ["Ga", "1d", 0.5, 0.5, 0.5]], "relaxed_in": "r²SCAN", "starting_structure": "a calculated one from the Materials Project"}, "values": {"sites": {"Mn": {"Vzz_1e21_V_per_m2": 4.96, "asymmetry": 0.0, "isotope": "55Mn", "quadrupole_coupling_size_MHz": 39.5, "highest_NQR_line_MHz": 11.9}, "Ga": {"Vzz_1e21_V_per_m2": -4.0, "asymmetry": 0.0, "Vzz_axis": "along c", "isotope": "69Ga", "quadrupole_coupling_size_MHz": 16.5, "highest_NQR_line_MHz": 8.26}}}, "ground_state": {"method": "r²SCAN", "program": "dft", "energy_above_hull_meV_per_atom": 0, "magnetic_order": "antiferromagnetic"}, "notes_on_the_results": {"notes": ["By Löwdin's projections, Ga's p orbital along the axis of Vzz holds 0.99 electrons, and the two across it 0.81 each on average. These counts move charge from anions to cations, so they compare only between sites with like neighbours, and to about 0.03 electron. So small an imbalance says little about the gradient.", "At Mn, a coarser mesh of k-points may change the gradient by up to a quarter, or by 0.04 × 10²¹ V/m² where it is small.", "The remaining notes are on the crystal's structure and ground state.", "Against the structure on which the magnetic orders were first compared, the lowest one's relaxation strains the crystal by up to 3.6%."]}, "run_times": {"this_property": ["r²SCAN single point with electric field gradients, 2 runs (4 atoms, spin-polarised): 15 s (7,056 k-points) and 36 s (17,248 k-points) on 16 vCPUs.", "r²SCAN single point (4 atoms, 3,888 k-points, spin-polarised): 52 s on 4 vCPUs (Intel Xeon).", "Together these used 17 vCPU-minutes."]}}